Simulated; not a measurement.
{"formula": "Sc2TiO5", "space_group": "Cmcm", "property": "Seebeck coefficient against doping and temperature", "of": {"carriers": "electrons"}, "method": {"name": "Boltzmann equation at a constant relaxation time, on r²SCAN's bands with spin–orbit coupling", "program": "The DFT code and BoltzTraP2 26.3.1", "known_error": "In our only tests with gaps over 1 eV in r²SCAN, on three oxides and TiCoSb, whose gaps reach 2.2 eV, it fell short of all 14 measured coefficients, typically by a third. Our checks add no k-points between the lines that a note describes, so a value can occasionally be off by several times what they show, above all where many bands cross near an edge, as in a supercell."}, "notes": ["Each mass is that of one parabolic band with as many electrons and the same conductivity or Seebeck coefficient.", "The values without an axis are for grains of all orientations side by side.", "While one sign of carrier conducts, the coefficient depends on how the relaxation time changes with energy, and not on its length. The second set of values has scattering in proportion to the density of states, which in doped crystals missed measurements by more, nearly always falling short, and sometimes had the wrong sign.", "Doping only moves the Fermi level in the static crystal's bands, which is crude at 10²¹ per cm³. Phonon drag and polarons are left out, and whether the crystal can be so doped or so heated isn't calculated.", "The remaining notes are on the crystal's structure and ground state.", "In a wide-gap oxide of Ti, V, Nb, Ta, Mo or W, the gap in r²SCAN is typically 0 to 15% below the measured edge of absorption, by our tests."], "caution": "Some of these results are doubtful; see the notes after them.", "structure": {"cell": {"a": 3.872, "b": 10.256, "c": 10.063}, "sites": [["Sc", "8f", 0, 0.142, 0.0649], ["Ti", "4c", 0, 0.8222, 0.25], ["O", "4c", 0, 0.2634, 0.25], ["O", "8f", 0, 0.0488, 0.6205], ["O", "8f", 0, 0.2993, 0.5838]], "relaxed_in": "r²SCAN", "starting_structure": "a calculated one from the Open Quantum Materials Database"}, "values": {"net_doping_per_cm3": [1e+18, 1e+19, 1e+20, 1e+21], "seebeck_coefficient_microvolt_per_K": {"300 K": [-753, -555, -357, -173], "600 K": [-825, -627, -428, -232], "900 K": [-852, -654, -456, -257]}, "seebeck_coefficient_with_scattering_by_density_of_states_microvolt_per_K": {"300 K": [-711, -512, -314, -122], "600 K": [-787, -589, -391, -197], "900 K": [-828, -630, -431, -235]}, "seebeck_coefficient_by_axis_microvolt_per_K": {"a": {"300 K": [-751, -553, -355, -170], "600 K": [-825, -627, -429, -233], "900 K": [-854, -656, -457, -258]}, "b": {"300 K": [-717, -518, -320, -125], "600 K": [-775, -576, -378, -180], "900 K": [-811, -612, -414, -216]}, "c": {"300 K": [-874, -676, -477, -270], "600 K": [-873, -674, -475, -269], "900 K": [-873, -675, -476, -273]}}, "conductivity_over_relaxation_time_1e18_per_ohm_m_s": {"300 K": [0.0067, 0.067, 0.67, 6.3], "600 K": [0.0055, 0.055, 0.54, 5.2], "900 K": [0.0044, 0.044, 0.43, 4.2]}, "conductivity_over_relaxation_time_by_axis_1e18_per_ohm_m_s": {"a": {"300 K": [0.015, 0.15, 1.5, 14], "600 K": [0.012, 0.12, 1.2, 11], "900 K": [0.0096, 0.096, 0.96, 9.2]}, "b": {"300 K": [0.0039, 0.039, 0.38, 3.2], "600 K": [0.0022, 0.022, 0.21, 1.9], "900 K": [0.0014, 0.014, 0.14, 1.2]}, "c": {"300 K": [0.0014, 0.014, 0.14, 1.9], "600 K": [0.0022, 0.022, 0.22, 2.4], "900 K": [0.0021, 0.021, 0.21, 2.1]}}, "fermi_level_above_the_conduction_band_bottom_eV": {"300 K": [-0.17, -0.11, -0.05, 0.02], "600 K": [-0.39, -0.27, -0.15, -0.02], "900 K": [-0.63, -0.45, -0.27, -0.09]}, "conductivity_mass_in_electron_masses": {"300 K": [4.2, 4.2, 4.2, 4.4], "600 K": [5.2, 5.2, 5.2, 5.4], "900 K": [6.5, 6.5, 6.5, 6.7]}, "seebeck_mass_in_electron_masses": {"300 K": [7.5, 7.5, 7.5, 7.5], "600 K": [6.5, 6.5, 6.5, 6.3], "900 K": [5.4, 5.4, 5.4, 5.2]}, "highest_power_factor_over_relaxation_time_1e10_W_per_m_K2_s": {"300 K": 19, "600 K": 28, "900 K": 28}, "doping_at_that_power_factor_per_cm3": {"300 K": 1e+21, "600 K": 1e+21, "900 K": 1e+21}, "seebeck_coefficient_at_that_power_factor_microvolt_per_K": {"300 K": -173, "600 K": -232, "900 K": -257}, "gap_of_these_bands_eV": 3.62}, "ground_state": {"method": "r²SCAN", "program": "dft", "energy_above_hull_meV_per_atom": 7, "magnetic_order": "none"}, "notes_on_the_results": {"notes": ["The bands have a gap of 3.62 eV, against a gap of 3.62 eV without spin–orbit coupling.", "Within 0.3 eV of their bottom, the conduction bands have minima at Γ (one valley), at the zone-boundary point k = (0, 0, 0.5) (one valley) and at the zone-boundary point k = (0.5, 0.5, 0) (one valley, 0.07 eV higher). Here k is in the reciprocal axes of the conventional cell. Valleys with a barrier of under 15 meV between them count as one. Where two bands cross, the interpolation can make the crossing look like a valley.", "The sums count the calculated bands' states within 1.2 eV of the band edges, with BoltzTraP2's limit on the Fermi function's argument (fd._FD_XMAX) set to 60. For the second set, our script finds the mean squared velocity at each energy in bins of 0.005 meV, on up to eight randomly shifted k-meshes.", "BoltzTraP2 interpolated the bands from 774 k-points that symmetry leaves distinct, and misses further points near the edges by about 2 meV. The crystal's lattice planes lie up to 10.1 Å apart, so each k-point near a band edge was put on a line of 16 across the zone, at right angles to those planes. As a check, the sums were repeated with lines of half as many, and with a Fourier series that is smoother from one line to the next, each time with other random shifts. That changes the given tables of Seebeck coefficients and conductivities by 5% or less, with a coefficient's size taken as at least 86 μV/K and at most 500.", "The highest power factor is sought among the dopings of 10¹⁷ to 10²¹ per cm³ that give the coefficient the carriers' own sign, and leave the Fermi level within 0.5 eV of the gap. At 300, 600 and 900 K it is still rising at one of those limits.", "The remaining notes are on the crystal's structure and ground state.", "The crystal lies 7 meV per atom above another structure of this formula, one from the Materials Project in space group Cmc2_1."]}, "run_times": {"this_property": ["r²SCAN+SOC single point with band energies, 2 runs (16 atoms, 48 k-points): 15 s (bands at 50 k-points) and 35 s (bands at 158 k-points) on 16 vCPUs (AMD EPYC).", "r²SCAN+SOC single point with band energies, 3 runs (16 atoms, 48 k-points): from 34 s (bands at 202 k-points) to 84 s (bands at 203 k-points) on 16 vCPUs (Intel Xeon), summing to 2.8 min.", "BoltzTraP2, band interpolation and Boltzmann transport, 3 runs (16 atoms, 19 bands): from 20 s (430 irreducible k-points) to 32 s (774 irreducible k-points) on 4 vCPUs (AMD EPYC), summing to 78 s.", "BoltzTraP2, band interpolation and search for valleys (16 atoms, 19 bands, 172 irreducible k-points): 3 s on 4 vCPUs (AMD EPYC).", "Together these used 64 vCPU-minutes."]}}